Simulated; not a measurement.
{"formula": "CdSnAs2", "space_group": "I-42d", "property": "relaxed structure and ground state", "method": {"name": "PBE+D3", "program": "dft", "in_general": "The crystal is relaxed with density functional theory in a plane-wave PAW code, using PBE+D3, with spin. That is PBE, a GGA functional, with the D3(BJ) correction for dispersion forces. DFT starts from a learned potential's guess (PET-MAD or PET-OMat) where that lies near the starting structure, and from the starting structure too where the guess goes far. A few collinear magnetic orders are tried wherever a moment survives, and the relaxation keeps the starting symmetry unless such an order lowers it. All this is at 0 K, for perfectly ordered crystals, without zero-point energy, spin–orbit coupling or a Hubbard U."}, "structure": {"cell": {"a": 6.133, "c": 12.011}, "sites": [["Cd", "4a", 0, 0, 0], ["Sn", "4b", 0, 0, 0.5], ["As", "8d", 0.252, 0.25, 0.125]], "relaxed_in": "PBE+D3", "starting_structure": "a calculated one from the Materials Project", "before_relaxation": {"space_group": "I-42d", "cell": {"a": 6.146, "c": 12.042}, "sites": [["Cd", "4a", 0, 0, 0], ["Sn", "4b", 0, 0, 0.5], ["As", "8d", 0.2546, 0.25, 0.125]]}}, "values": {"volume_Å3_per_atom": 28.24, "density_g_per_cm3": 5.6, "formation_energy_eV_per_atom": -0.061, "band_gap_eV": 0.0, "magnetic_order": "none"}, "notes_on_the_results": {"notes": ["Relaxed CdSnAs₂: space group I-42d, 8 atoms in the primitive cell, 28.24 Å³ per atom, 5.60 g/cm³", "Neighbours: Cd has 4 As at 2.64 Å [CdAs₄ tetrahedron]. Sn has 4 As at 2.63 Å [SnAs₄ tetrahedron]. As has 2 Sn at 2.63 Å and 2 Cd at 2.64 Å.", "Formation energy: −0.061 eV per atom, from hcp Cd (space group P6_3/mmc), white Sn (space group I4_1/amd; PBE+D3 puts this form 49 meV per atom lower than grey Sn) and grey As (space group R-3m).", "Magnetism: no moments survive from a start with parallel spins.", "Band gap (PBE+D3): none, or under 0.05 eV, as the valence and conduction bands touch or nearly do. They are at most 0.01 eV apart, and the search goes no further. The density of states at the Fermi level, averaged over about 0.1 eV, is under 0.02 per eV per atom."]}, "run_times": {"this_calculation": ["PBE+D3 single point, 5 runs (8 atoms): from 3 s (75 k-points, light settings) to 7 s (75 k-points, spin-polarised, light settings) on 4 vCPUs (AMD EPYC), summing to 29 s.", "PBE+D3 relaxation (8 atoms, 75 k-points, 4 steps): 26 s on 4 vCPUs (Intel Xeon).", "PBE+D3 single point with band energies, 4 runs (8 atoms, 5×5×5 k-mesh): from 9 s (bands at 24 k-points) to 23 s (bands at 70 k-points) on 4 vCPUs, summing to 52 s.", "PBE+D3 single point with band energies (8 atoms, 5×5×5 k-mesh, bands at 302 k-points): 14 s on 16 vCPUs (AMD EPYC).", "s-dftd3, D3 dispersion energies at several volumes (8 atoms): 1 s on 4 vCPUs (AMD EPYC).", "Together these used 11 vCPU-minutes."]}}